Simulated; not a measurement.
{"formula": "Nd3FeGaSe7", "space_group": "P6_3", "property": "electronic permittivity and Born charges", "method": {"name": "HSE06 perturbation theory, with the ions held, on the structure from r²SCAN, in its magnetic order and averaged over that order's domains", "program": "our DFT code", "known_error": "In our tests of HSE06 on 15 magnetic insulators, beside four in which it gave no value or didn't finish, the electronic permittivity was typically 6% from the measured one, and no crystal's mean error was much over 10%, except in two compounds of Eu, whose values were 20 and 51% too high, but no tested crystal had 4f in the core."}, "notes": ["The indices and the reflectance, at normal incidence, hold well below the gap and above the vibrations, and the polarisability is by Clausius and Mossotti's relation. A single permittivity is a mean over directions, and the single index and the reflectance follow from the mean electronic permittivity. The principal indices are listed lowest first, and the birefringence is their spread.", "Tensors have x along a and y in the plane of a and b, and a Born tensor is that of the atom at its site's listed position, with a row for each direction of the field. An element's sites are numbered in the structure's order.", "The structure's stability wasn't tested in HSE06.", "The remaining notes are on the crystal's structure and ground state.", "Nd is calculated as trivalent, with its 4f electrons held in the core, so their moment and levels are left out. Its PAW file is pslibrary's, regenerated with an added f projector that was set by agreement with VASP.", "r²SCAN can choose the wrong magnetic order, or give one to a crystal that really has none."], "caution": "Some of these results are doubtful; see the notes after them.", "values": {"electronic_permittivity": 7.7, "refractive_index": 2.77, "principal_refractive_indices": [2.763, 2.763, 2.797], "birefringence": 0.034, "reflectance_below_the_gap": 0.221, "electronic_polarisability_Å3_per_formula_unit": 49.4, "electronic_permittivity_tensor": [[7.63, 0, 0], [0, 7.63, 0], [0, 0, 7.82]], "born_charges_e": [{"site": "Nd", "mean": 4.21, "tensor": [[3.6, -0.17, 0.2], [-0.06, 5.22, 0.63], [0.14, -0.1, 3.81]]}, {"site": "Fe", "mean": 2.08, "tensor": [[1.76, -0.02, 0], [0.02, 1.76, 0], [0, 0, 2.74]]}, {"site": "Ga", "mean": 2.6, "tensor": [[2.37, 0.07, 0], [-0.07, 2.37, 0], [0, 0, 3.06]]}, {"site": "Se1", "mean": -2.46, "tensor": [[-2.28, -0.02, 0], [0.02, -2.28, 0], [0, 0, -2.84]]}, {"site": "Se2", "mean": -2.36, "tensor": [[-2.6, 0.23, 0.24], [0.26, -2.45, -0.08], [0.42, -0.07, -2.01]]}, {"site": "Se3", "mean": -2.59, "tensor": [[-2.74, -0.02, 0.1], [-0.13, -2.25, -0.45], [0.05, -0.29, -2.78]]}]}, "structure": {"cell": {"a": 10.313, "c": 6.507}, "sites": [["Nd", "6c", 0.158, 0.3762, 0], ["Fe", "2a", 0, 0, 0.319], ["Ga", "2b", "1/3", "2/3", 0.4186], ["Se", "2b", "1/3", "2/3", 0.7847], ["Se", "6c", 0.088, 0.5654, 0.2718], ["Se", "6c", 0.1019, 0.2365, 0.5787]], "relaxed_in": "r²SCAN", "starting_structure": "a measured one from the Crystallography Open Database"}, "ground_state": {"method": "r²SCAN", "program": "our DFT code", "energy_above_hull_meV_per_atom": 4, "magnetic_order_without_4f_moments": "antiferromagnetic", "kind_of_order_is_decided_in_this_method": false}, "notes_on_the_results": {"notes": ["The field's k-mesh was a little too coarse. So HSE06's response is corrected by half of the change that PBEsol+U shows from that mesh to a converged one, since HSE06's electronic permittivity changed by about that share in our tests. Uncorrected, the mean electronic permittivity is 7.49.", "Where the gap without exact exchange is narrow or closed, as it is here, HSE06's electronic permittivity can be far off.", "The remaining notes are on the crystal's structure and ground state.", "The magnetic order is undecided, since the states that were compared may fill their orbitals differently.", "A distortion to a lower symmetry strains the crystal by up to 0.5% and shifts atoms by up to 0.04 Å, which is averaged out in the structure that is given.", "Without a U, the gap in r²SCAN of a compound with moments on an open d shell can be several times too narrow."]}, "run_times": {"this_property": ["Our DFT code, HSE06 single point (24 atoms, 16 k-points, spin-polarised): 58 min on 16 vCPUs (Intel Xeon).", "Our DFT code, HSE06 DFPT permittivity and Born charges with their ground state (24 atoms, 16 k-points, spin-polarised): 6.0 h on 32 vCPUs (Intel Xeon).", "Our DFT code, PBEsol+U single point, 4 runs (spin-polarised): from 97 s (24 atoms, 72 k-points) to 9.1 min (48 atoms, 36 k-points) on 16 vCPUs, summing to 18 min.", "Our DFT code, PBEsol+U search for the lowest filling of the orbitals (48 atoms, 4 k-points, spin-polarised, light settings): 6.6 min on 16 vCPUs (Intel Xeon).", "Our DFT code, PBEsol+U single point with band energies, 4 runs (24 atoms, 72 k-points, spin-polarised): from 4.7 min (bands at 15 k-points) to 8.1 min (bands at 81 k-points) on 16 vCPUs (Intel Xeon), summing to 23 min.", "Our DFT code, PBEsol+U DFPT permittivity and Born charges with their ground state (24 atoms, 16 k-points, spin-polarised): 25 min on 16 vCPUs (Intel Xeon).", "Our DFT code, PBEsol+U DFPT permittivity and Born charges with their ground state (24 atoms, 24 k-points, 192-point k-mesh for the field's response in a reduced basis, spin-polarised): 21 min on 32 vCPUs (Intel Xeon).", "Together these used 238 vCPU-hours."]}}